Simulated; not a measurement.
{"property": "adsorption energy", "adsorbate": "pyridine", "adsorbate_name": "pyridine", "adsorbate_formula": "C5H5N", "surface": "bare anatase TiO₂(001)", "series": ["Adsorption of pyridine on bare TiO₂ and SrTiO₃, changing the form and face", "Adsorption of pyridine on anatase TiO₂(001), changing how the surface is ended"], "definition": "The energy of the slab with one adsorbate, less those of the relaxed clean slab and the free adsorbate, so that a negative one means binding. It has no zero-point, thermal or spin–orbit term.", "method": "Plane-wave PAW DFT, with a dipole correction and Gaussian smearing of 0.01 eV, extrapolated to none. r²SCAN+rVV10 relaxed the slabs at a cutoff of 570 eV with a shifted 2×2 mesh. rev-vdW-DF2, RPBE-D3, HSE06-D3 and ωB97M-V are self-consistent single points on those structures, at 510 eV (570 for ωB97M-V). D3 is the dftd3 library's, with zero damping for RPBE and Becke–Johnson damping for HSE06. The free adsorbate is in a box, at Γ, relaxed from a conformer that the learned potential OrbMol chose. The DFT code's cutoffs are the middle of a smooth edge, and its single points have its search for lower electronic states. The slab's runs have no spin, and that with the adsorbate was tested for a magnetic state.", "slab": "The slab was cut from the bulk crystal, with 4 trilayers, of which the lowest 2 are held. Its back is bare and relaxed. Its cell has 72 O and 36 Ti, and one adsorbate on one side, which is 0.78 per nm².", "search": "The learned potential PET-MAD with D3 and another learned potential proposed poses from 240 starts and 64 further moves. DFT took a few steps in 10 trials, and went on to relax 3. The search was for the whole molecule, and didn't look for its reactions, whose products may lie much lower. Starts were put in contact, so a barrier may lie between the gas and a structure here.", "known_errors": "Against 25 measured energies of small molecules on bare MgO, TiO₂ and ZnO, r²SCAN+rVV10 passed our check. It missed them by 0.12 eV on average (20% of their mean), always binding too strongly, and changes between like cases by 0.08 eV (23%). The other methods' errors in the energies were 9% in rev-vdW-DF2, 17% in RPBE-D3, 24% in HSE06-D3 and 19% in ωB97M-V. In 76 adsorptions of molecules on silicon and, less often, its oxide and nitride, mostly weak ones, the mean differences from our values corrected to CCSD(T) were 8% (0.05 eV) for r²SCAN+rVV10, 10% for rev-vdW-DF2, 12% for ωB97M-V, 15% for RPBE-D3 and 17% for HSE06-D3. In 70 random cases, two searches that were at least as thorough as this one differed by over 0.05 eV in five (by up to 1.2 eV, or about 50%), and in a sixth only one of them found a minimum with the molecule whole. So a lower structure is missed in a few per cent or more. In 25 cases, 1.3 to 2 times the area moved the energy by 0.02 eV on average (1%), and 0.19 at most. In 27 cases on nine crystalline faces, a slab half as thick again moved it by 0.01 eV on average (1%) and 0.08 at most, but on rutile TiO₂(110) the thickness moved it by up to 0.3 eV (12%).", "notes": ["This slab is the plain cut, which leaves out any reconstruction of the real clean face. An adsorbate can open its strained Ti–O–Ti bridges.", "The energies here count from a higher, metastable form."], "adsorption_energy_eV": {"r²SCAN+rVV10": -1.55, "rev-vdW-DF2": -1.39, "RPBE-D3": -1.41, "HSE06-D3": -1.74, "ωB97M-V": -1.61}, "agreement": "The 5 functionals agree on the sign. They span 0.35 eV, or 23% of r²SCAN+rVV10's value.", "in_r²SCAN+rVV10": {"geometry": {"about": "A bond here is a distance within 0.4 Å of the sum of two covalent radii, or 0.3 Å with H.", "binding": "Its N is bonded to 1 Ti of the surface. Within the slab 1 Ti–O bond opened.", "bonds_to_the_surface": {"adsorbate N (which had bonds to 2 C) to surface Ti (which had bonds to 5 O)": {"ang": [2.15], "bond_index_ICOBI": [0.44]}}, "height_of_its_lowest_N_over_the_outermost_O_ang": 1.35, "angles_free_and_adsorbed_deg": {"at its bonded N": [[117.1], [119.5]]}, "largest_move_in_the_slab_but_for_H_ang": {"O": 1.45}, "shortest_distance_to_its_periodic_images_ang": 7.83}, "parts_of_the_energy_eV": {"straining_the_slab": 0.55, "straining_the_adsorbate": 0.03, "joining_the_two_in_those_shapes": -2.13}, "rVV10's_term_within_the_whole_eV": -0.25, "bader_charges_e": {"net_on_the_adsorbate's_atoms": 0.13, "at_its_closest_bonds_before_and_after": {"adsorbate N (which had bonds to 2 C)": [-1.24, -1.36], "surface Ti (which had bonds to 5 O)": [2.29, 2.29]}}, "dipole_of_the_free_adsorbate_debye": 2.27, "shift_of_the_vacuum_level_on_adsorption_eV": -0.69, "other_relaxed_structures": [{"binding": "Its N is bonded to 1 Ti of the surface; 1 of its C is bonded to 1 O of the surface. Within the slab 1 Ti–O bond opened.", "closest_bonds": ["adsorbate N (which had bonds to 2 C) to surface Ti (which had bonds to 5 O), 1.98 Å", "adsorbate C (which had bonds to 1 C, 1 H and 1 N) to surface O (which had bonds to 2 Ti), 1.49 Å"], "energy_from_the_same_zero_eV": -1.14}], "structure": {"about": "In Å, from the slab's nearest atom, with z along the outward normal.", "cell_ang": [[11.325, 0.0, 0.0], [0.0, 11.325, 0.0], [0.0, 0.0, 29.0]], "adsorbate": ["C -0.03 1.53 4.66", "C -1.08 1.89 3.83", "C -1.05 1.51 2.50", "N -0.05 0.77 2.00", "C 0.96 0.41 2.80", "C 1.02 0.79 4.13", "H -0.03 1.83 5.70", "H -1.91 2.48 4.19", "H -1.83 1.80 1.81", "H 1.74 -0.20 2.36", "H 1.86 0.48 4.74"], "nearest_atoms_of_the_slab": ["Ti 0.00 0.00 0.00", "O -3.72 2.39 0.52", "O -1.80 0.50 -0.35", "O 0.05 3.53 1.41", "O 0.02 -1.63 0.60", "O 1.81 0.49 -0.35", "O 3.74 -1.31 0.57", "Ti -3.76 0.31 -0.04", "Ti 3.76 0.33 -0.03", "O -1.89 4.38 -0.41", "Ti -3.75 4.06 -0.06", "Ti 0.02 4.57 0.15", "O 3.74 2.38 0.50", "O -3.74 -1.34 0.53"]}}, "orbital_levels_from_the_vacuum_eV": {"about": "A thin slab's edges differ from a thick crystal's, and may be those of either face. An empty level within 1.2 eV of the vacuum is left out.", "r²SCAN+rVV10": {"clean_slab_over_the_whole_zone": {"highest_filled": -6.82, "lowest_empty": -4.43}, "free_adsorbate": {"highest_filled": -6.22, "lowest_empty": -1.66}, "clean_slab_on_the_mesh": {"highest_filled": -6.86, "lowest_empty": -4.22}, "with_the_adsorbate_on_the_mesh": {"highest_filled": -6.18, "lowest_empty": -3.54, "shares_of_those_on_the_adsorbate": [0.02, 0.0]}}, "HSE06": {"clean_slab_over_the_whole_zone": {"highest_filled": -7.5, "lowest_empty": -3.97}, "free_adsorbate": {"highest_filled": -7.09, "lowest_empty": -1.31}, "clean_slab_on_the_mesh": {"highest_filled": -7.55, "lowest_empty": -3.75}, "with_the_adsorbate_on_the_mesh": {"highest_filled": -6.84, "lowest_empty": -3.09, "shares_of_those_on_the_adsorbate": [0.29, 0.0]}}}, "runs_below": "They are those on the slab with its adsorbate, and any that ran out of memory. The references' had like inputs, and are left out with their warnings. The first steps were stopped after six on purpose, which the DFT code can call a failure.", "run_times": ["relaxations with a learned potential, and not DFT (119 atoms): 39 s on one shared H100.", "search for poses with the learned potential PET-MAD-S 1.6.0 and D3 (119 atoms): 1,860 s on 16 vCPUs (AMD EPYC).", "r²SCAN+rVV10 first steps from several poses in the DFT code, 3 runs (119 atoms): 895 to 1,509 s each on 8 vCPUs (AMD EPYC, Intel Xeon).", "r²SCAN+rVV10 relaxation, 2 runs (119 atoms): 1,078 to 1,552 s each on 8 vCPUs (AMD EPYC, Intel Xeon).", "r²SCAN+rVV10 single point, 2 runs (119 atoms): 908 to 1,060 s each on 16 vCPUs (Intel Xeon).", "rev-vdW-DF2 and RPBE single points (119 atoms): 148 s on 8 vCPUs (AMD EPYC).", "HSE06 single point (119 atoms): 987 s on 16 vCPUs (AMD EPYC).", "run in the DFT code that needed more memory: 5,536 s on 16 vCPUs (Intel Xeon).", "ωB97M-V single point (119 atoms): 2,012 s on 32 vCPUs (Intel Xeon)."]}